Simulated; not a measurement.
{"formula": "CuSnBr3", "space_group": "C2/m", "property": "relaxed structure and formation energy", "method": {"name": "r²SCAN+rVV10", "program": "dft", "known_error": "On crystals of molecules or chains in our tests, it missed measured formation enthalpies by 0.07 eV per atom and volumes by 3% on average. Its competing phases and elements may have used any of our builds. Put on one zero, their energies agreed within 0.13 meV per atom in nine of ten, but about one magnetic run in fifty ended in another state."}, "notes": ["A learned potential took the relaxation's first steps, and DFT finished it. No distortion of lower symmetry was looked for, except any that an order of spins or orbitals brings, so the crystal may be unstable against one.", "The values with spin–orbit coupling rest on a further run, with no atom moved. All the others leave it out.", "The hull is built from a list of measured and predicted phases of these elements, in the same method. Most of those were relaxed by a learned potential and then loosely by DFT, which in a few left the potential's cell as it was.", "In our tests the cohesive energies of 22 transition metals missed by 0.4 eV per atom on average, and a compound carries its elements' errors in proportion.", "A label such as Br1 counts that element's sites, in the structure's order.", "The formation energy is relative to fcc Cu, grey Sn and solid Br₂.", "Our list of phases has no other structure of this formula, so none was compared.", "r²SCAN binds monovalent Cu in halides too weakly against divalent Cu and the metal, by 0.3 to 0.5 eV for each Cu atom in our tests against measurement. So it makes the real CuCl, CuBr and CuI unstable, and halides with less Cu too stable.", "r²SCAN+rVV10 puts Cu's and Ag's filled d levels too high, so such a compound's gap is typically 1 to 2 eV too narrow, and can close."], "caution": "Some of these results are doubtful; see the notes after them.", "structure": {"cell": {"a": 13.066, "b": 4.148, "c": 10.509, "beta": 97.66}, "sites": [["Cu", "4i", 0.0252, 0, 0.3884], ["Sn", "4i", 0.3294, 0, 0.2002], ["Br", "4i", 0.1287, 0, 0.9708], ["Br", "4i", 0.158, 0, 0.577], ["Br", "4i", 0.4527, 0, 0.7337]], "relaxed_in": "r²SCAN+rVV10", "before_relaxation": {"source": "a calculated one from the Alexandria database", "space_group": "C2/m", "cell": {"a": 15.28, "b": 4.187, "c": 12.908, "beta": 120.06}, "sites": [["Cu", "4i", 0.026, 0, 0.4201], ["Sn", "4i", 0.353, 0, 0.1826], ["Br", "4i", 0.1161, 0, 0.9539], ["Br", "4i", 0.1568, 0, 0.6422], ["Br", "4i", 0.4352, 0, 0.6557]]}}, "values": {"formation_energy_eV_per_atom": -0.594, "energy_above_hull_meV_per_atom": 47, "cohesive_energy_eV_per_atom": 3.0, "band_gap_eV": 1.56, "gap_is_direct": false, "least_direct_gap_eV": 1.59, "density_g_per_cm3": 4.96, "volume_Å3_per_atom": 28.23, "magnetic_order": "none", "formation_energy_with_spin_orbit_eV_per_atom": -0.585, "band_gap_with_spin_orbit_eV": 1.52, "least_direct_gap_with_spin_orbit_eV": 1.56, "dimensions_of_bonding": 1, "is_polar": false, "nearest_neighbours_Å": {"Cu–Br": 2.45, "Sn–Br": 2.84}, "neighbours": {"Cu": "4 Br (1 at 2.45, 1 at 2.47 and 2 at 2.48 Å) and 1 Cu at 2.52 Å [CuBr₄ tetrahedron, angles 105 to 118°]", "Sn": "6 Br (3 at 2.84, 2 at 3.12 and 1 at 3.32 Å)", "Br1": "3 Sn (2 at 2.84 and 1 at 3.32 Å, the nearest two 94° apart)", "Br2": "2 Cu at 2.45 and 2.47 Å (62° apart) and 2 Sn at 3.12 Å", "Br3": "2 Cu at 2.48 Å (114° apart) and 1 Sn at 2.84 Å"}, "shortest_distances_of_other_pairs_Å": {"Cu–Sn": 3.66}, "lowest_mixture_of_other_formulas": [{"formula": "SnBr2", "space_group": "Pnma", "share_of_atoms": 0.6, "formation_energy_eV_per_atom": -0.832, "structure_is_from": "the Materials Project"}, {"formula": "Cu3Br4", "space_group": "P-43m", "share_of_atoms": 0.35, "formation_energy_eV_per_atom": -0.405, "structure_is_from": "OQMD"}, {"formula": "Cu", "share_of_atoms": 0.05}], "energy_above_that_mixture_meV_per_atom": 47}, "notes_on_the_results": {"notes": ["The crystal's relaxation moved far from the starting structure.", "Through its 4 Br, Cu shares edges with 1 Cu and 2 Sn, and corners with 2 Cu (Cu–Br–Cu 114°) and 2 Sn. Through its 6 Br, Sn shares edges with 2 Cu and 4 Sn, and corners with 2 Cu.", "The strongest bonds, judged by their lengths, form chains, and the shortest contact between those is Sn–Br at 3.32 Å.", "No moments survive from a start with parallel spins.", "The band gap is indirect, from the zone-boundary point k = (0, 0, 0.5) to the zone-boundary point k = (1, 0, 0). The least direct gap lies at the zone-boundary point k = (1, 0, 0). Here k is in the reciprocal axes of the conventional cell."]}, "run_times": {"relaxation_and_ground_state": ["The learned potential PET-MAD, first guess at the structure, which DFT may not use (10 atoms): 9 s on 4 vCPUs (AMD EPYC).", "r²SCAN+rVV10 single point, 2 runs (10 atoms): 9 s (36 k-points, spin-polarised) and 10 s (24 k-points) on 4 vCPUs.", "r²SCAN+rVV10 relaxation, 3 runs (10 atoms): from 7 s (144 k-points, 2 steps) to 16 s (36 k-points, 16 steps) on 16 vCPUs (Intel Xeon), summing to 36 s.", "r²SCAN+rVV10 single point with band energies, 2 runs (10 atoms, 40 k-points): 8 s (bands at 44 k-points) and 9 s (bands at 87 k-points) on 16 vCPUs (Intel Xeon).", "r²SCAN+rVV10 single point with band energies (10 atoms, 40 k-points, bands at 15 k-points): 23 s on 4 vCPUs (Intel Xeon).", "r²SCAN+rVV10+SOC single point with band energies (10 atoms, 24 k-points, bands at 9 k-points): 6 s on 16 vCPUs (AMD EPYC).", "Together these used 19 vCPU-minutes."]}}